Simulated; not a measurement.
{"formula": "Na4AlCr3O8", "space_group": "R-3m", "property": "effective masses", "method": {"name": "r²SCAN+U without spin–orbit coupling or phonons, as the bare bands' conductivity masses, averaged over each edge's carriers at 300 K", "program": "The DFT code and BoltzTraP2 26.3.1"}, "notes": ["A carrier's mass is the harmonic mean over directions.", "The distance to the next band is the least at one k-point, among the states within 0.1 eV of the edge.", "The masses are averaged over magnetic domains.", "The moments are held in their order, which a real crystal may have lost at 300 K. Another order, even of nearly the same energy, can halve or double a heavy mass.", "The calculated cell is nearly 8 copies of a smaller one. That folds the bands, so the next band can be the same one, brought from another wavevector.", "These masses can depend strongly on the U, and with the same U two codes differed by a quarter in one of our tests. Real carriers in such a crystal may hop as small polarons, which are left out.", "The remaining notes are on the crystal's structure and ground state.", "In our tests on oxides, the gap in r²SCAN with a U missed measured ones by 0.5 eV on average, and was about as often too wide as too narrow.", "r²SCAN+U can choose the wrong magnetic order, or give one to a crystal that really has none."], "caution": "Some of these results are doubtful; see the notes after them.", "structure": {"cell": {"a": 5.905, "c": 15.869}, "sites": [["Na", "3a", 0, 0, 0], ["Na", "9e", 0.5, 0, 0], ["Al", "3b", 0, 0, 0.5], ["Cr", "9d", 0.5, 0, 0.5], ["O", "6c", 0, 0, 0.2333], ["O", "18h", 0.1615, 0.8385, 0.565]], "relaxed_in": "r²SCAN+U (U = 1 eV on Cr)", "starting_structure": "a calculated one from the Alexandria database"}, "values": {"electron_mass_mₑ": 1.8, "electron_masses_by_direction_mₑ": {"in the ab plane": 1.4, "along c": 3.8}, "electron_density_of_states_mass_mₑ": 2.0, "effective_density_of_conduction_states_at_300_K_per_cm3": 7.3e+19, "distance_to_the_next_conduction_band_of_its_spin_eV": 0.09, "hole_mass_mₑ": 5.1, "hole_masses_by_direction_mₑ": {"in the ab plane": 4.3, "along c": 7.9}, "hole_density_of_states_mass_mₑ": 6.5, "effective_density_of_valence_states_at_300_K_per_cm3": 4.2e+20, "distance_to_the_next_valence_band_of_its_spin_eV": 0.03}, "ground_state": {"method": "r²SCAN+U", "program": "dft", "energy_above_hull_meV_per_atom": 10, "magnetic_order": "antiferromagnetic", "kind_of_order_is_decided_in_this_method": false}, "notes_on_the_results": {"notes": ["The remaining notes are on the crystal's structure and ground state.", "The magnetic order is undecided, since the lowest states are too close to rank with confidence.", "In its magnetic order, a distortion shifts atoms by up to 0.01 Å, which is averaged out in the structure that is given."], "on_the_method": {"known_error": "We have no test on magnets or on bands as narrow as its holes', whose masses depend strongly on the functional and the U, and whose real carriers often hop as small polarons."}}, "run_times": {"this_property": ["r²SCAN+U single point with band energies, 5 runs (32 atoms, 160 k-points, spin-polarised): from 29 s (bands at 53 k-points) to 1.9 min (bands at 320 k-points) on 16 vCPUs (AMD EPYC), summing to 7.3 min.", "BoltzTraP2, band interpolation and Boltzmann transport (32 atoms, 24 bands, 492 irreducible k-points): 8 s on 4 vCPUs (Intel Xeon).", "Together these used 2.0 vCPU-hours."]}}